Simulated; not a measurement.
{"formula": "BaAg", "space_group": "Pnma", "property": "surface energy and work function", "of": {"face": "(0 0 1)", "termination": "Ba, with Ag at 0.12 Å beneath it as cut"}, "method": {"name": "r²SCAN on a slab", "program": "dft", "known_error": "In our r²SCAN tests, work functions were 0.2 eV too low on average and up to 0.7 (37 faces of 16 crystals), and five elements' mean surface energies within 21% of measurement; compounds' are untested."}, "notes": ["The surface stress is rough: in our test on one face of a metal, it went from 0.8 to 1.9 N/m with the mesh and the thickness.", "The cut breaks 18.4 Ba–Ag (3.45 to 3.68 Å) and 9.2 Ba–Ba (4.32 Å) bonds per nm², for the two new faces together.", "The slab is bare and stoichiometric. A learned potential (PET-OMat) chose its cut and starting positions, from which r²SCAN relaxed it. A reconstruction may have been missed, and no other thickness was tried."], "structure": {"cell": {"a": 8.749, "b": 4.976, "c": 6.641}, "sites": [["Ba", "4c", 0.1813, 0.25, 0.1308], ["Ag", "4c", 0.033, 0.25, 0.6129]], "relaxed_in": "r²SCAN", "starting_structure": "a measured one from the Crystallography Open Database", "slab": {"atoms": 16, "thickness_A": 13.3, "surface_cell": {"a": 4.98, "b": 8.75, "gamma": 90.0}}}, "values": {"surface_energy_J_per_m2": 0.49, "work_function_eV": 2.36, "tensile_surface_stress_averaged_over_directions_N_per_m": 0.2, "outer_atoms_move_out_from_slab_middle_A": {"Ba": 0.14}}, "ground_state": {"method": "r²SCAN", "program": "dft", "energy_above_hull_meV_per_atom": 0, "magnetic_order": "none"}, "notes_on_the_results": {"notes": ["Another cut of this face gives 0.45 J/m²."]}, "run_times": {"this_property": ["The learned potential PET-OMat, first guess at the structure, which DFT may not use (8 atoms): 9 s on 4 vCPUs (AMD EPYC).", "The learned potential PET-OMat, screening and relaxations of candidate slabs, 3 runs (at most 112 atoms): from 20 s (1 face) to 2.2 min (14 faces) on 16 vCPUs, summing to 2.9 min.", "r²SCAN relaxation in a fixed cell, 5 runs (cell with vacuum): from 23 s (16 atoms, 40 k-points, 4 steps) to 48 s (24 atoms, 32 k-points, 4 steps) on 16 vCPUs (AMD EPYC), summing to 3.0 min.", "r²SCAN single point, 8 runs: from 14 s (8 atoms, 770 k-points) to 56 s (16 atoms, 77 k-points, cell with vacuum) on 16 vCPUs (AMD EPYC), summing to 4.1 min.", "Together these used 2.7 vCPU-hours.", "These runs were for 5 cuts of its faces together."]}}